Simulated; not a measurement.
{"series": "On ZnF₂(101), one Zn atom takes one Cl after another", "what_changes": "their number", "about": "These values are gathered from the members' own records, and the series may have further members that aren't given here. A pair of members is compared in the methods that have both. The methods disagree on it if two put it in opposite orders, each by more than any stated margin, and it's otherwise too close to tell if one is within that margin. Signs are counted likewise. A percentage is null where the mean size is within the margin. Agreement between methods doesn't show that they're right.", "quantities": [{"quantity": "the energy to take up the last ligand from its acid, in eV", "methods_and_checks": ["A model of a step in thermal atomic layer etching. Materials and reagents are varied systematically, so this pair needn't be a known or workable etch. Each value is the energy of its equation's right side less the left, so a large positive one is a very unfavourable step. What isn't in square brackets is a gas. Each gas is the one written molecule, though some would condense or form dimers, as those of Al and Ga do strongly. Plane-wave PAW DFT, with no zero-point terms. Learned potentials proposed the structures, r²SCAN+rVV10 converged them, and any other method is a single point on those. RPBE has no dispersion term, so can put a state that dispersion binds, as it does a large adsorbed molecule, far too high. This sort missed our check against the temperatures at which chlorosilanes and TiCl₄ begin to etch fluoride powders, which tests only an order. Over 17 cases, the energy of an atom's whole removal from one flat face in r²SCAN+rVV10 put 28 of 38 like pairs (74%) in the measured order, where the mark was 75% and chance gives 50%. Those cases rest on seven slabs, and no other ligand or sort of surface was tested. With two or more ligands on the atom, one search alone can miss a far lower form. "], "members": [{"member": "1", "note": "[surface] + HCl → [Zn with 1 Cl] + HF.", "r²SCAN+rVV10": -0.4, "HSE06-D3(BJ)": -0.5, "rev-vdW-DF2": -0.39, "RPBE": -0.24, "ωB97M-V": -0.39}, {"member": "2", "note": "[Zn with 1 Cl] + HCl → [Zn with 2 Cl] + HF.", "r²SCAN+rVV10": -0.27, "HSE06-D3(BJ)": -0.38, "rev-vdW-DF2": -0.29, "RPBE": -0.13, "ωB97M-V": -0.29}], "agreement": {"margin": 0.03, "all methods but RPBE": {"on_each_member's_sign": {"agree": 2, "disagree": 0}, "on_each_pair's_order": {"agree": 1, "disagree": 0}}, "all methods": {"on_each_member's_sign": {"agree": 2, "disagree": 0}, "on_each_pair's_order": {"agree": 1, "disagree": 0}}, "HSE06-D3(BJ) against r²SCAN+rVV10": {"on_each_member's_sign": {"agree": 2, "disagree": 0}, "on_each_pair's_order": {"agree": 1, "disagree": 0}, "mean_difference": -0.105, "mean_absolute_difference_as_percent_of_the_mean_size": 31.3, "mean_absolute_difference_in_changes_between_members_as_percent_of_their_mean_size": 7.7}, "rev-vdW-DF2 against r²SCAN+rVV10": {"on_each_member's_sign": {"agree": 2, "disagree": 0}, "on_each_pair's_order": {"agree": 1, "disagree": 0}, "mean_difference": -0.005, "mean_absolute_difference_as_percent_of_the_mean_size": 4.5, "mean_absolute_difference_in_changes_between_members_as_percent_of_their_mean_size": 23.1}, "ωB97M-V against r²SCAN+rVV10": {"on_each_member's_sign": {"agree": 2, "disagree": 0}, "on_each_pair's_order": {"agree": 1, "disagree": 0}, "mean_difference": -0.005, "mean_absolute_difference_as_percent_of_the_mean_size": 4.5, "mean_absolute_difference_in_changes_between_members_as_percent_of_their_mean_size": 23.1}, "RPBE against r²SCAN+rVV10": {"on_each_member's_sign": {"agree": 2, "disagree": 0}, "on_each_pair's_order": {"agree": 1, "disagree": 0}, "mean_difference": 0.15, "mean_absolute_difference_as_percent_of_the_mean_size": 44.8, "mean_absolute_difference_in_changes_between_members_as_percent_of_their_mean_size": 15.4}}}, {"quantity": "the energy for the atom to leave with its ligands, in eV", "methods_and_checks": ["A model of a step in thermal atomic layer etching. Materials and reagents are varied systematically, so this pair needn't be a known or workable etch. Each value is the energy of its equation's right side less the left, so a large positive one is a very unfavourable step. What isn't in square brackets is a gas. Each gas is the one written molecule, though some would condense or form dimers, as those of Al and Ga do strongly. Plane-wave PAW DFT, with no zero-point terms. Learned potentials proposed the structures, r²SCAN+rVV10 converged them, and any other method is a single point on those. RPBE has no dispersion term, so can put a state that dispersion binds, as it does a large adsorbed molecule, far too high. This sort missed our check against the temperatures at which chlorosilanes and TiCl₄ begin to etch fluoride powders, which tests only an order. Over 17 cases, the energy of an atom's whole removal from one flat face in r²SCAN+rVV10 put 28 of 38 like pairs (74%) in the measured order, where the mark was 75% and chance gives 50%. Those cases rest on seven slabs, and no other ligand or sort of surface was tested. With two or more ligands on the atom, one search alone can miss a far lower form. "], "members": [{"member": "1", "note": "[Zn with 1 Cl] → [vacancy] + ZnFCl.", "r²SCAN+rVV10": 3.46, "HSE06-D3(BJ)": 3.25, "rev-vdW-DF2": 2.77, "RPBE": 1.67, "ωB97M-V": 3.31}, {"member": "2", "note": "[Zn with 2 Cl] → [vacancy] + ZnCl₂.", "r²SCAN+rVV10": 3.08, "HSE06-D3(BJ)": 2.91, "rev-vdW-DF2": 2.46, "RPBE": 1.2, "ωB97M-V": 2.93}], "agreement": {"margin": 0.03, "all methods but RPBE": {"on_each_member's_sign": {"agree": 2, "disagree": 0}, "on_each_pair's_order": {"agree": 1, "disagree": 0}}, "all methods": {"on_each_member's_sign": {"agree": 2, "disagree": 0}, "on_each_pair's_order": {"agree": 1, "disagree": 0}}, "HSE06-D3(BJ) against r²SCAN+rVV10": {"on_each_member's_sign": {"agree": 2, "disagree": 0}, "on_each_pair's_order": {"agree": 1, "disagree": 0}, "mean_difference": -0.19, "mean_absolute_difference_as_percent_of_the_mean_size": 5.8, "mean_absolute_difference_in_changes_between_members_as_percent_of_their_mean_size": 10.5}, "rev-vdW-DF2 against r²SCAN+rVV10": {"on_each_member's_sign": {"agree": 2, "disagree": 0}, "on_each_pair's_order": {"agree": 1, "disagree": 0}, "mean_difference": -0.655, "mean_absolute_difference_as_percent_of_the_mean_size": 20.0, "mean_absolute_difference_in_changes_between_members_as_percent_of_their_mean_size": 18.4}, "ωB97M-V against r²SCAN+rVV10": {"on_each_member's_sign": {"agree": 2, "disagree": 0}, "on_each_pair's_order": {"agree": 1, "disagree": 0}, "mean_difference": -0.15, "mean_absolute_difference_as_percent_of_the_mean_size": 4.6, "mean_absolute_difference_in_changes_between_members_as_percent_of_their_mean_size": 0.0}, "RPBE against r²SCAN+rVV10": {"on_each_member's_sign": {"agree": 2, "disagree": 0}, "on_each_pair's_order": {"agree": 1, "disagree": 0}, "mean_difference": -1.83, "mean_absolute_difference_as_percent_of_the_mean_size": 56.1, "mean_absolute_difference_in_changes_between_members_as_percent_of_their_mean_size": 23.7}}}, {"quantity": "the energy of the whole removal from this site, in eV", "methods_and_checks": ["A model of a step in thermal atomic layer etching. Materials and reagents are varied systematically, so this pair needn't be a known or workable etch. Each value is the energy of its equation's right side less the left, so a large positive one is a very unfavourable step. What isn't in square brackets is a gas. Each gas is the one written molecule, though some would condense or form dimers, as those of Al and Ga do strongly. Plane-wave PAW DFT, with no zero-point terms. Learned potentials proposed the structures, r²SCAN+rVV10 converged them, and any other method is a single point on those. RPBE has no dispersion term, so can put a state that dispersion binds, as it does a large adsorbed molecule, far too high. This sort missed our check against the temperatures at which chlorosilanes and TiCl₄ begin to etch fluoride powders, which tests only an order. Over 17 cases, the energy of an atom's whole removal from one flat face in r²SCAN+rVV10 put 28 of 38 like pairs (74%) in the measured order, where the mark was 75% and chance gives 50%. Those cases rest on seven slabs, and no other ligand or sort of surface was tested. With two or more ligands on the atom, one search alone can miss a far lower form. "], "members": [{"member": "1", "note": "[surface] + HCl → [vacancy] + ZnFCl + HF.", "r²SCAN+rVV10": 3.05, "HSE06-D3(BJ)": 2.75, "rev-vdW-DF2": 2.38, "RPBE": 1.43, "ωB97M-V": 2.92}, {"member": "2", "note": "[surface] + 2 HCl → [vacancy] + ZnCl₂ + 2 HF.", "r²SCAN+rVV10": 2.41, "HSE06-D3(BJ)": 2.03, "rev-vdW-DF2": 1.78, "RPBE": 0.84, "ωB97M-V": 2.25}], "agreement": {"margin": 0.03, "all methods but RPBE": {"on_each_member's_sign": {"agree": 2, "disagree": 0}, "on_each_pair's_order": {"agree": 1, "disagree": 0}}, "all methods": {"on_each_member's_sign": {"agree": 2, "disagree": 0}, "on_each_pair's_order": {"agree": 1, "disagree": 0}}, "HSE06-D3(BJ) against r²SCAN+rVV10": {"on_each_member's_sign": {"agree": 2, "disagree": 0}, "on_each_pair's_order": {"agree": 1, "disagree": 0}, "mean_difference": -0.34, "mean_absolute_difference_as_percent_of_the_mean_size": 12.5, "mean_absolute_difference_in_changes_between_members_as_percent_of_their_mean_size": 12.5}, "rev-vdW-DF2 against r²SCAN+rVV10": {"on_each_member's_sign": {"agree": 2, "disagree": 0}, "on_each_pair's_order": {"agree": 1, "disagree": 0}, "mean_difference": -0.65, "mean_absolute_difference_as_percent_of_the_mean_size": 23.8, "mean_absolute_difference_in_changes_between_members_as_percent_of_their_mean_size": 6.2}, "ωB97M-V against r²SCAN+rVV10": {"on_each_member's_sign": {"agree": 2, "disagree": 0}, "on_each_pair's_order": {"agree": 1, "disagree": 0}, "mean_difference": -0.145, "mean_absolute_difference_as_percent_of_the_mean_size": 5.3, "mean_absolute_difference_in_changes_between_members_as_percent_of_their_mean_size": 4.7}, "RPBE against r²SCAN+rVV10": {"on_each_member's_sign": {"agree": 2, "disagree": 0}, "on_each_pair's_order": {"agree": 1, "disagree": 0}, "mean_difference": -1.6, "mean_absolute_difference_as_percent_of_the_mean_size": 58.4, "mean_absolute_difference_in_changes_between_members_as_percent_of_their_mean_size": 7.8}}}, {"quantity": "the energy of the whole removal from the bulk crystal, in eV", "methods_and_checks": ["A model of a step in thermal atomic layer etching. Materials and reagents are varied systematically, so this pair needn't be a known or workable etch. Each value is the energy of its equation's right side less the left, so a large positive one is a very unfavourable step. What isn't in square brackets is a gas. Each gas is the one written molecule, though some would condense or form dimers, as those of Al and Ga do strongly. Plane-wave PAW DFT, with no zero-point terms. Learned potentials proposed the structures, r²SCAN+rVV10 converged them, and any other method is a single point on those. RPBE has no dispersion term, so can put a state that dispersion binds, as it does a large adsorbed molecule, far too high. This sort missed our check against the temperatures at which chlorosilanes and TiCl₄ begin to etch fluoride powders, which tests only an order. Over 17 cases, the energy of an atom's whole removal from one flat face in r²SCAN+rVV10 put 28 of 38 like pairs (74%) in the measured order, where the mark was 75% and chance gives 50%. Those cases rest on seven slabs, and no other ligand or sort of surface was tested. With two or more ligands on the atom, one search alone can miss a far lower form. "], "members": [{"member": "1", "note": "[Zn's share of the crystal] + HCl → ZnFCl + HF.", "r²SCAN+rVV10": 2.18, "HSE06-D3(BJ)": 1.85, "rev-vdW-DF2": 1.55, "RPBE": 0.65, "ωB97M-V": 2.04}, {"member": "2", "note": "[Zn's share of the crystal] + 2 HCl → ZnCl₂ + 2 HF.", "r²SCAN+rVV10": 1.54, "HSE06-D3(BJ)": 1.13, "rev-vdW-DF2": 0.96, "RPBE": 0.05, "ωB97M-V": 1.37}], "agreement": {"margin": 0.03, "all methods but RPBE": {"on_each_member's_sign": {"agree": 2, "disagree": 0}, "on_each_pair's_order": {"agree": 1, "disagree": 0}}, "all methods": {"on_each_member's_sign": {"agree": 2, "disagree": 0}, "on_each_pair's_order": {"agree": 1, "disagree": 0}}, "HSE06-D3(BJ) against r²SCAN+rVV10": {"on_each_member's_sign": {"agree": 2, "disagree": 0}, "on_each_pair's_order": {"agree": 1, "disagree": 0}, "mean_difference": -0.37, "mean_absolute_difference_as_percent_of_the_mean_size": 19.9, "mean_absolute_difference_in_changes_between_members_as_percent_of_their_mean_size": 12.5}, "rev-vdW-DF2 against r²SCAN+rVV10": {"on_each_member's_sign": {"agree": 2, "disagree": 0}, "on_each_pair's_order": {"agree": 1, "disagree": 0}, "mean_difference": -0.605, "mean_absolute_difference_as_percent_of_the_mean_size": 32.5, "mean_absolute_difference_in_changes_between_members_as_percent_of_their_mean_size": 7.8}, "ωB97M-V against r²SCAN+rVV10": {"on_each_member's_sign": {"agree": 2, "disagree": 0}, "on_each_pair's_order": {"agree": 1, "disagree": 0}, "mean_difference": -0.155, "mean_absolute_difference_as_percent_of_the_mean_size": 8.3, "mean_absolute_difference_in_changes_between_members_as_percent_of_their_mean_size": 4.7}, "RPBE against r²SCAN+rVV10": {"on_each_member's_sign": {"agree": 2, "disagree": 0}, "on_each_pair's_order": {"agree": 1, "disagree": 0}, "mean_difference": -1.51, "mean_absolute_difference_as_percent_of_the_mean_size": 81.2, "mean_absolute_difference_in_changes_between_members_as_percent_of_their_mean_size": 6.3}}}, {"quantity": "the energy to take up the last ligand from another reagent, in eV", "methods_and_checks": ["A model of a step in thermal atomic layer etching. Materials and reagents are varied systematically, so this pair needn't be a known or workable etch. Each value is the energy of its equation's right side less the left, so a large positive one is a very unfavourable step. What isn't in square brackets is a gas. Each gas is the one written molecule, though some would condense or form dimers, as those of Al and Ga do strongly. Plane-wave PAW DFT, with no zero-point terms. Learned potentials proposed the structures, r²SCAN+rVV10 converged them, and any other method is a single point on those. RPBE has no dispersion term, so can put a state that dispersion binds, as it does a large adsorbed molecule, far too high. This sort missed our check against the temperatures at which chlorosilanes and TiCl₄ begin to etch fluoride powders, which tests only an order. Over 17 cases, the energy of an atom's whole removal from one flat face in r²SCAN+rVV10 put 28 of 38 like pairs (74%) in the measured order, where the mark was 75% and chance gives 50%. Those cases rest on seven slabs, and no other ligand or sort of surface was tested. With two or more ligands on the atom, one search alone can miss a far lower form. "], "members": [{"member": "1", "note": "[surface] + SiCl₄ → [Zn with 1 Cl] + SiFCl₃.", "r²SCAN+rVV10": -0.95, "HSE06-D3(BJ)": -0.93, "rev-vdW-DF2": -0.87, "RPBE": -0.7, "ωB97M-V": -0.91}, {"member": "2", "note": "[Zn with 1 Cl] + SiCl₄ → [Zn with 2 Cl] + SiFCl₃.", "r²SCAN+rVV10": -0.81, "HSE06-D3(BJ)": -0.82, "rev-vdW-DF2": -0.77, "RPBE": -0.59, "ωB97M-V": -0.81}], "agreement": {"margin": 0.03, "all methods but RPBE": {"on_each_member's_sign": {"agree": 2, "disagree": 0}, "on_each_pair's_order": {"agree": 1, "disagree": 0}}, "all methods": {"on_each_member's_sign": {"agree": 2, "disagree": 0}, "on_each_pair's_order": {"agree": 1, "disagree": 0}}, "HSE06-D3(BJ) against r²SCAN+rVV10": {"on_each_member's_sign": {"agree": 2, "disagree": 0}, "on_each_pair's_order": {"agree": 1, "disagree": 0}, "mean_difference": 0.005, "mean_absolute_difference_as_percent_of_the_mean_size": 1.7, "mean_absolute_difference_in_changes_between_members_as_percent_of_their_mean_size": 21.4}, "rev-vdW-DF2 against r²SCAN+rVV10": {"on_each_member's_sign": {"agree": 2, "disagree": 0}, "on_each_pair's_order": {"agree": 1, "disagree": 0}, "mean_difference": 0.06, "mean_absolute_difference_as_percent_of_the_mean_size": 6.8, "mean_absolute_difference_in_changes_between_members_as_percent_of_their_mean_size": 28.6}, "ωB97M-V against r²SCAN+rVV10": {"on_each_member's_sign": {"agree": 2, "disagree": 0}, "on_each_pair's_order": {"agree": 1, "disagree": 0}, "mean_difference": 0.02, "mean_absolute_difference_as_percent_of_the_mean_size": 2.3, "mean_absolute_difference_in_changes_between_members_as_percent_of_their_mean_size": 28.6}, "RPBE against r²SCAN+rVV10": {"on_each_member's_sign": {"agree": 2, "disagree": 0}, "on_each_pair's_order": {"agree": 1, "disagree": 0}, "mean_difference": 0.235, "mean_absolute_difference_as_percent_of_the_mean_size": 26.7, "mean_absolute_difference_in_changes_between_members_as_percent_of_their_mean_size": 21.4}}}, {"quantity": "the energy of the whole removal from this site by that reagent, in eV", "methods_and_checks": ["A model of a step in thermal atomic layer etching. Materials and reagents are varied systematically, so this pair needn't be a known or workable etch. Each value is the energy of its equation's right side less the left, so a large positive one is a very unfavourable step. What isn't in square brackets is a gas. Each gas is the one written molecule, though some would condense or form dimers, as those of Al and Ga do strongly. Plane-wave PAW DFT, with no zero-point terms. Learned potentials proposed the structures, r²SCAN+rVV10 converged them, and any other method is a single point on those. RPBE has no dispersion term, so can put a state that dispersion binds, as it does a large adsorbed molecule, far too high. This sort missed our check against the temperatures at which chlorosilanes and TiCl₄ begin to etch fluoride powders, which tests only an order. Over 17 cases, the energy of an atom's whole removal from one flat face in r²SCAN+rVV10 put 28 of 38 like pairs (74%) in the measured order, where the mark was 75% and chance gives 50%. Those cases rest on seven slabs, and no other ligand or sort of surface was tested. With two or more ligands on the atom, one search alone can miss a far lower form. "], "members": [{"member": "1", "note": "[surface] + SiCl₄ → [vacancy] + ZnFCl + SiFCl₃.", "r²SCAN+rVV10": 2.51, "HSE06-D3(BJ)": 2.32, "rev-vdW-DF2": 1.9, "RPBE": 0.97, "ωB97M-V": 2.4}, {"member": "2", "note": "[surface] + 2 SiCl₄ → [vacancy] + ZnCl₂ + 2 SiFCl₃.", "r²SCAN+rVV10": 1.32, "HSE06-D3(BJ)": 1.17, "rev-vdW-DF2": 0.82, "RPBE": -0.09, "ωB97M-V": 1.21}], "agreement": {"margin": 0.03, "all methods but RPBE": {"on_each_member's_sign": {"agree": 2, "disagree": 0}, "on_each_pair's_order": {"agree": 1, "disagree": 0}}, "all methods": {"on_each_member's_sign": {"agree": 1, "disagree": 1}, "on_each_pair's_order": {"agree": 1, "disagree": 0}}, "HSE06-D3(BJ) against r²SCAN+rVV10": {"on_each_member's_sign": {"agree": 2, "disagree": 0}, "on_each_pair's_order": {"agree": 1, "disagree": 0}, "mean_difference": -0.17, "mean_absolute_difference_as_percent_of_the_mean_size": 8.9, "mean_absolute_difference_in_changes_between_members_as_percent_of_their_mean_size": 3.4}, "rev-vdW-DF2 against r²SCAN+rVV10": {"on_each_member's_sign": {"agree": 2, "disagree": 0}, "on_each_pair's_order": {"agree": 1, "disagree": 0}, "mean_difference": -0.555, "mean_absolute_difference_as_percent_of_the_mean_size": 29.0, "mean_absolute_difference_in_changes_between_members_as_percent_of_their_mean_size": 9.2}, "ωB97M-V against r²SCAN+rVV10": {"on_each_member's_sign": {"agree": 2, "disagree": 0}, "on_each_pair's_order": {"agree": 1, "disagree": 0}, "mean_difference": -0.11, "mean_absolute_difference_as_percent_of_the_mean_size": 5.7, "mean_absolute_difference_in_changes_between_members_as_percent_of_their_mean_size": 0.0}, "RPBE against r²SCAN+rVV10": {"on_each_member's_sign": {"agree": 1, "disagree": 1}, "on_each_pair's_order": {"agree": 1, "disagree": 0}, "mean_difference": -1.48, "mean_absolute_difference_as_percent_of_the_mean_size": 77.0, "mean_absolute_difference_in_changes_between_members_as_percent_of_their_mean_size": 10.9}}}]}